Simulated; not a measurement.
{"formula": "Ga2S3", "space_group": "Imm2", "property": "point defect", "of": {"defect": "P on S's site", "site": ["S", "4d", 0, 0.3337, 0.236]}, "method": {"name": "HSE06 supercell at one k-point, with the atoms held where r²SCAN left them after a search in PBEsol, and corrected for its size", "program": "VASP 6.6.1, with our DFT code for the band gap and the permittivities, and pydefect 0.10.1 for the correction", "known_error": "Only two deep acceptors' levels were checked, which were 0.06 and 0.13 eV deeper than measured; it binds localised holes less deeply than our study in r²SCAN, by up to 2 eV in the widest gaps."}, "notes": ["Only the nearest neighbours are listed, so longer bonds may be left out.", "The remaining notes are on the crystal's structure and ground state.", "The gap in r²SCAN is typically 20 to 30% too narrow, by our tests."], "caution": "Some of these results are doubtful; see the notes after them.", "values": {"host_band_gap_eV": 2.58, "stable_charges": [0, -1], "further_charges_may_be_stable": true, "transition_levels": [{"charges": "0/-1", "above_valence_band_eV": null, "below_conduction_band_eV": null}]}, "structure": {"cell": {"a": 3.677, "b": 11.139, "c": 5.365}, "sites": [["Ga", "4d", 0, 0.1592, 0], ["S", "2a", 0, 0, 0.2434], ["S", "4d", 0, 0.3337, 0.236]], "relaxed_in": "r²SCAN", "starting_structure": "a calculated one from the Alexandria database"}, "ground_state": {"method": "r²SCAN", "program": "our DFT code", "energy_above_hull_meV_per_atom": 0, "magnetic_order": "none"}, "notes_on_the_results": {"notes": ["Charges from +1 to −1 were calculated, in a supercell of 50 atoms whose images lie 11.1 Å apart. There, at one mean-value k-point, away from Γ, VASP relaxed eight defect structures with PBEsol, and then, with r²SCAN, the best at each charge that the defect held. A relaxation stops, often at its first step in the second functional, once it is predicted to gain under 4 meV more in the first or 8 meV in the second, and that gain is counted. One that runs out of steps may have up to 50 meV left. The size correction (after Kumagai and Oba) uses a static permittivity of 7.8 to 11.1 by axis. Of two sites it is on the one that is lowest at a charge of −1, by 0.98 eV in PBEsol. Its other charges were started only there, and on another site its levels may differ.", "VASP then ran HSE06 on two of the defect's structures and on the perfect cell, with the atoms held. Those are the states that were stable in r²SCAN or might become so, and the hybrid hasn't tested any other charge. The valence-band top is the perfect cell's highest level, moved by r²SCAN's step from its k-point to the true top, and the gap of 2.6 eV is HSE06's by our DFT code.", "As the Fermi level rises through the gap, the defect's charge goes from 0 to −1. (0/−1) isn't settled: at a charge of 0, the study in r²SCAN, with self-interaction taken out, traps its hole, and the hybrid binds it less than that study does, and by under 0.6 eV if at all, on a structure from that study. It isn't known whether the defect can turn positive.", "Counting from the valence-band top, the study from r²SCAN's energies, in the same gap, has (0/−1) at 0.51 eV. That study's energy at a charge of 0 isn't plain r²SCAN's, whose self-interaction tends to spread a carrier. The trapped hole's energy is taken from its orbital, as calculated in the same structure without that carrier.", "At a charge of −1, it has 3 Ga at 2.29 Å, where S had 3 Ga at 2.32 Å, and lies 0.3 Å off the site.", "With self-interaction taken out, the study in r²SCAN traps a hole 0.51 eV from the valence-band top, at a charge of 0. Methods can differ by half an eV or more on such a carrier, even on one structure.", "These further numbers aren't settled. A state at a charge of 0 isn't counted, since a carrier is bound less than in r²SCAN with its self-interaction taken out. If it is counted, then by HSE06's own states, at 0 and −1, (0/−1) lies 0.30 eV above the valence-band top. The energy of so spread a hole depends on the cell. At its one k-point, the perfect crystal's highest filled level lies 0.15 eV below the valence-band top, and the hole gains up to 0.12 eV by exchange with itself.", "No starting structure put a second hole into the first one's distortion, so a state with two may lie lower than any here, which would deepen its level or add one.", "HSE06 often makes so wide a gap too narrow, by a few tenths of an eV or, in the widest, by over 2 eV, so levels may lie further from one edge or both than is given, and one just inside the true gap may be missed.", "Another form of this crystal is 3 meV per atom lower, so this one may be unstable to a distortion that this supercell can't hold."]}, "run_times": {"this_property": ["Our DFT code, r²SCAN single point (5 atoms, 72 k-points): 5 s on 4 vCPUs (AMD EPYC).", "Our DFT code, HSE06 single point with band energies (5 atoms, 72 k-points, bands at 2 k-points): 21 s on 16 vCPUs (AMD EPYC).", "Our DFT code, r²SCAN single point with band energies (5 atoms, 243 k-points, bands at 4 k-points): 7 s on 4 vCPUs (AMD EPYC).", "Our DFT code, r²SCAN DFPT Γ-point phonons, permittivity and Born charges with their ground state (5 atoms, 128 k-points, further k-points of its own for the field's response): 19 s on 16 vCPUs (AMD EPYC).", "pydefect, finite-size charge corrections, 14 runs: 2 to 3 s each on 4 vCPUs (AMD EPYC), summing to 32 s.", "Its runs, timed or not, include those on the perfect crystal, and the semilocal search for the defect's structures."]}}